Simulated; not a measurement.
{"formula": "Ag2NpO4", "space_group": "C2/m", "property": "magnetic ordering temperature, exchange couplings and magnons", "method": {"name": "r²SCAN+U (U = 1 eV on Np) fit to collinear orders' energies, with a classical Monte Carlo", "program": "The DFT code and UppASD 6.0.2", "known_error": "Our tests had too few crystals with such spins to give its error."}, "notes": ["The couplings are from the energies of collinear orders, with the relaxed crystal held. 18 runs were made, in cells of up to 28 atoms. The k-meshes have 24 to 64 points.", "The Curie–Weiss temperature is much rougher than an ordering temperature, and can have the wrong sign where couplings compete.", "With the same couplings, quantum spins S would have mean-field and Curie–Weiss temperatures (S + 1)/S times as large as these classical ones.", "With a U the couplings and magnons may still be too strong. Classical spins order too low, which can hide that in the temperature.", "The remaining notes are on the crystal's structure and ground state.", "The ground state's moments on neptunium are the spins alone, without the orbital moments that spin–orbit coupling brings. The real moments on neptunium, and their order, may be quite different, or they may vanish.", "With spin–orbit coupling a gap in r²SCAN+U is usually too narrow, so it needn't be nearer the real one than the gap without.", "r²SCAN+U can choose the wrong magnetic order, or give one to a crystal that really has none."], "caution": "Some of these results are doubtful; see the notes after them.", "structure": {"cell": {"a": 12.773, "b": 3.491, "c": 5.138, "beta": 114.68}, "sites": [["Ag", "4i", 0.2993, 0, 0.2619], ["Np", "2a", 0, 0, 0], ["O", "4i", 0.1421, 0, 0.3375], ["O", "4i", 0.4433, 0, 0.1581]], "relaxed_in": "r²SCAN+U (U = 1 eV on Np)", "starting_structure": "a calculated one from the Alexandria database"}, "values": {"neel_temperature_K": null}, "ground_state": {"method": "r²SCAN+U", "program": "dft", "energy_above_hull_meV_per_atom": 0, "magnetic_order": "antiferromagnetic"}, "notes_on_the_results": {"notes": ["Because of the f moments of Np, none of the figures below is given as a value.", "They are fitted to E = −Σ J e·e over pairs of unit vectors, so a positive J favours parallel spins. There are 6 couplings, out to 7.0 Å, which take in those of longer bonds. The fit misses the energies by 0.02 meV per spin, where those energies span 5.3 meV per spin. The spins are Np 1.0 μB, by the orders' net moments. Spin–orbit coupling is left out, and the functional describes the f moments of Np badly, so what follows may be far from the truth.", "The chief couplings in meV, each with the first atom's number of such neighbours and how their spins lie: Np–Np −2.43 (2 at 3.49 Å, opposed), −0.04 (2 at 5.14 Å, parallel), −0.04 (4 at 6.21 Å, opposed), −0.11 (4 at 6.54 Å, half opposed), −0.04 (4 at 6.62 Å, half opposed), +0.05 (2 at 6.98 Å, parallel).", "All of one atom's couplings add up to: Np +5.03 meV. In such a sum each counts as positive where it favours this order. In the model, parallel spins lie 5.3 meV per spin above this order, with the structure held.", "This order isn't quite stable in the model, but cooling it in UppASD finds nothing that is lower by a thousandth of its energy.", "In a classical Monte Carlo (UppASD) it orders at 2.4 K, against 19 K in mean field. In one direction the order has next to no stiffness, so the Monte Carlo's figure depends much on the shape of the sample that was simulated, and isn't given as a value. The Curie–Weiss temperature is −22 K for these classical spins.", "Magnons, by UppASD's linear spin-wave theory without anisotropy: their band is 11 meV wide, and long waves travel at 5.7 km/s in the fastest direction. The long waves' speed in the slowest direction couldn't be settled."]}, "run_times": {"this_property": ["r²SCAN+U single point, 12 runs (spin-polarised): from 11 s (14 atoms, 4×4×4 k-mesh) to 65 s (28 atoms, 24 k-points) on 16 vCPUs (Intel Xeon), summing to 7.1 min.", "r²SCAN+U single point, 6 runs (14 atoms, spin-polarised): from 46 s (48 k-points) to 66 s (54 k-points) on 4 vCPUs (Intel Xeon), summing to 5.6 min.", "UppASD, classical Heisenberg Monte Carlo temperature scan with the model's ground state and spin waves (2 spins and 18 couplings per cell, supercells of some thousands of spins): 38 s on 16 vCPUs (AMD EPYC).", "Together these used 2.4 vCPU-hours."]}}